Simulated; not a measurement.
{"formula": "Sc6PdTe2", "space_group": "P-62m", "property": "Bader charges", "method": {"name": "r²SCAN, with Bader's analysis of the density", "program": "our DFT code", "known_error": "In our tests on over 100 crystals, our DFT code's and VASP's mean charges of an element differed by 0.01 e in the median, and by about 0.3 e at most, in perchlorates, where our DFT code's match a calculation with all the electrons."}, "notes": ["Sites are numbered by element in the order of the structure's list, and are given only where an element's atoms differ by 0.05 e or more.", "A Bader charge is not an oxidation state: in a salt it's usually smaller, and in an alloy it also counts how the atoms share the space.", "Our own script averages the atoms' charges, and gives any maximum of the density on a bond between two like atoms of a non-metal or metalloid to those atoms.", "Electrons between the atoms, as in an electride, count as an atom's unless the density has a maximum there.", "The values leave out spin–orbit coupling."], "caution": "The crystal's structure or ground state is in some doubt; see the notes after the results.", "values": {"mean_charges_e": {"Sc": 1.19, "Pd": -3.24, "Te": -1.95}, "charges_of_unlike_sites_e": {"Sc1": 1.15, "Sc2": 1.23}, "mean_basin_volumes_Å3": {"Sc": 14.7, "Pd": 37.1, "Te": 37.4}}, "structure": {"cell": {"a": 7.817, "c": 3.781}, "sites": [["Sc", "3f", 0.3949, 0, 0], ["Sc", "3g", 0.7531, 0, 0.5], ["Pd", "1a", 0, 0, 0], ["Te", "2d", "1/3", "2/3", 0.5]], "relaxed_in": "r²SCAN", "starting_structure": "a calculated one from the Alexandria database"}, "ground_state": {"method": "r²SCAN", "program": "our DFT code", "energy_above_hull_meV_per_atom": 7, "magnetic_order": "ferromagnetic", "kind_of_order_is_decided_in_this_method": false}, "notes_on_the_results": {"notes": ["The remaining notes are on the crystal's structure and ground state.", "DFT often gives a metal weak moments that the real one lacks, so this one's may not be real."]}, "run_times": {"this_property": ["Our DFT code, r²SCAN single point with Bader charges (9 atoms, 637 k-points, spin-polarised): 2.4 min on 4 vCPUs (AMD EPYC)."]}}